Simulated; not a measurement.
{"formula": "ZrAuSn2", "space_group": "P4/mmm", "property": "orbital make-up of the electronic states", "method": {"name": "r²SCAN, with Löwdin's projections of the states", "program": "our DFT code", "known_error": "In our tests on 61 crystals, our DFT code and VASP agreed within 0.05 eV on a centre and 1 point on a share nine times in ten, but another choice of orbitals often changes a share by 10 to 60% of itself, and typically moves a centre by 0.1 eV, or by 0.3 for an early metal's d and 0.7 for a metal's p."}, "notes": ["Our DFT code projects the states on free atoms' orbitals, made orthogonal by Löwdin's method, and our own script averages over energy, so counts and shares are approximate.", "A shell's centre is the mean energy of the middle 80% of its filled states, over all its element's atoms, and its marks are the means around their 10% and 90% points. Its count includes its share of the bonds, so a formally empty shell has one too.", "Energies are from the Fermi level, and states are counted down to −12 eV, or −17 for Zr 4d, Sn 5s and Sn 5p. A shell may have gaps between its marks, so its centre is a mean and needn't be a level. Weight in a distant band can pull a mark far out, and the centre too.", "Densities of states are of both spins, and are converged to about 5%, except beside narrow peaks and in dips. Those at the Fermi level are averaged over about 0.1 eV, so beside a steep edge they take in its tail.", "The rest of the states lies in shells that aren't named, such as most elements' outer s, or in no orbital, as between the atoms. Most metals' empty p shells aren't projected on, so their neighbours' counts and shares take in part of that weight.", "These states are calculated without spin–orbit coupling, which would split Au 5d and Sn 5p.", "The remaining notes are on the crystal's structure and ground state.", "r²SCAN puts grey tin, the reference for Sn, about 0.1 eV per atom too far below white tin, the metal (against the real difference in Mehl et al., arXiv:2010.07168). So a metal's formation energy can be about 0.1 eV too high for each Sn atom, as our fit to measured intermetallics also finds, with a wide scatter. That changes its energy above the hull only where elemental Sn is a competing phase."], "values": {"filled_shells": {"Zr 4d": {"electrons_per_atom": 3.3, "centre_eV": -2.51, "lower_mark_eV": -6.7, "upper_mark_eV": -0.5}, "Au 5d": {"electrons_per_atom": 9.6, "centre_eV": -5.05, "lower_mark_eV": -6.1, "upper_mark_eV": -3.5}, "Sn 5s": {"electrons_per_atom": 1.5, "centre_eV": -7.72, "lower_mark_eV": -10.3, "upper_mark_eV": -2.5}, "Sn 5p": {"electrons_per_atom": 2.7, "centre_eV": -3.81, "lower_mark_eV": -7.8, "upper_mark_eV": -0.9}}, "states_at_the_fermi_level_per_eV_per_atom": 0.47, "mean_states_per_eV_per_atom_in_ranges_from_the_fermi_level": {"−1.5 to 0 eV": 0.43, "−0.3 to 0 eV": 0.45, "0 to 0.3 eV": 0.49, "0 to 1.5 eV": 0.63}, "shares_at_the_fermi_level_percent": {"Zr 4d": 41, "Sn 5p": 34, "Sn 5s": 9, "Au 5d": 4, "the rest": 12}, "states_at_the_fermi_level_per_eV_per_atom_of_its_element": {"Zr 4d": 0.77, "Au 5d": 0.072, "Sn 5s": 0.087, "Sn 5p": 0.33}}, "structure": {"cell": {"a": 4.578, "c": 4.056}, "sites": [["Zr", "1a", 0, 0, 0], ["Au", "1c", 0.5, 0.5, 0], ["Sn", "2e", 0, 0.5, 0.5]], "relaxed_in": "r²SCAN", "starting_structure": "a calculated one from the Alexandria database"}, "ground_state": {"method": "r²SCAN", "program": "our DFT code", "energy_above_hull_meV_per_atom": 129, "magnetic_order": "none"}, "notes_on_the_results": {"notes": ["Within 1.5 eV of the Fermi level the density of states, per eV and atom and averaged over about 0.1 eV, is highest (0.73) at +1.25 eV. Within 1.5 eV of the Fermi level it is lowest (0.39) at −1.35 eV."]}, "run_times": {"this_property": ["Our DFT code, r²SCAN single point with density of states (4 atoms, 576 k-points, 3,136-point k-mesh for the density of states): 36 s on 4 vCPUs (Intel Xeon)."]}}